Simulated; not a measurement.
{"defect": "Sc in place of Hf", "place": "0.0 Å into the amorphous HfO₂ from interface 2, amorphous HfO₂ over amorphous SiO₂", "stack": "amorphous HfO₂ on amorphous SiO₂", "series": ["an impurity on one Hf site of amorphous HfO₂ (at atom Hf21) in a stack of amorphous HfO₂ on amorphous SiO₂, by its element"], "model": "The clean cell has 225 atoms and is 11.0 × 11.0 Å in the plane. It repeats 12 Å of amorphous HfO₂ and 12 Å of amorphous SiO₂, with no vacuum. The periodic stack has 12 Å of amorphous HfO₂ and 12 Å of amorphous SiO₂, with two abrupt interfaces and no hydrogen. Both glasses were melted and quenched together, with walls to keep their cations from mixing, on the learned potential NEP89, and then annealed on the learned potential PET-MAD, while a restraint kept the layers from polarising along the normal. This one was chosen from 12 that r²SCAN relaxed, by their energies, gaps, built-in fields and odd coordinations. r²SCAN aged it by keeping whichever of 441 local disturbances lowered it, and relaxed its atoms and its period at a fixed area. It is one model of many possible local structures.", "method": "Plane-wave PAW DFT in our DFT code, with waves that fade out about a cutoff of 510 eV and end at 561, the one k-point (¼, ¼, ¼) and 0.01 eV of Gaussian smearing. The meta-GGA r²SCAN and the screened hybrid HSE06 each relaxed all the atoms, at a fixed lattice. The learned potential PET-MAD, which knows no charge, relaxed 42 starts near this site and proposed 10 forms. Rough neutral single points, and then the relaxed states' orbitals, suggested which charges could be stable with the Fermi level between about -0.5 and 7.0 eV on HSE06's scale below. No charge past ±4 was tried, nor past ±2 in a cell that differs from the clean one only by an O atom or an added H. r²SCAN relaxed the likeliest forms, and some that were built by rule, with the charge 0, −1 or −2. In each charge that it held, it also relaxed any new form among the lowest two that another learned potential found from those forms and 32 or more distortions. That search had two rounds, whose starts and forms are counted together, repeats included. The second had more and other distortions, and handed up to twice as many forms to r²SCAN. HSE06 relaxed the lowest of them and further starts, with the charge +1, 0 or −1. Each charge's lowest state was then solved again, in every functional, with a free spin and a search for lower electronic states. A charge counts only if it stays at the defect. Its periodic images are removed by this study's own solution of Komsa and Pasquarello's model, with a Gaussian charge and a fitted dipole between layers of calculated permittivity, lined up at the far atoms. As a check, HSE06 relaxed each state again in a cell of twice the area, without that search. A layer's band edges are calculated apart, in the same functional on a k-mesh, and lined up by the potential at its inner atoms. They are the bulk material's, and lack a thin layer's confinement, though a monolayer's are those of the lone sheet. A crystal's have r²SCAN's shift from spin–orbit coupling, which nothing else has, and a glass's lie in the tails of its bands. No energy has vibrations or temperature.", "known_errors": "Against 10 measured levels of dangling bonds at Si and SiC under SiO₂, HSE06 was 0.58 eV off on average (28% of the gap). That failed our check, as it did no better between like cases than predicting no change. On Si its +1/0 levels were on average 0.31 eV too low (28%), and its 0/−1 levels 0.13 eV too high (12%). On SiC those of a C adatom over a second-layer C, which may not be the measured centre, were 2.01 eV too high (62%). Against 46 measured levels of main-group defects in bulk crystals, placed in the middle of such stacks' channels, HSE06 gave a value for 43, and was 0.13 eV off on average (7% of the gap). That missed our marks, but beat predicting no change between like cases. Against 24 measured levels of transition metals placed likewise, HSE06 was 0.18 eV off on average (13% of the gap). That passed our check. Against 9 measured levels in insulators, which are less surely assigned, HSE06 gave a value for 7, and was 0.54 eV off on average (8% of the insulator's calculated gap), mostly too low. That missed our marks, but beat predicting no change between like cases. Against 36 measured valence offsets at insulators, HSE06 was 0.73 eV off on average (36% of their size), mostly too low. That missed our marks, but beat predicting no change between like cases. HSE06's isotropic hyperfine couplings were a median of 22% from 9 measured ones. That missed our marks, but beat predicting no change between like cases. This stack's HSE06 barrier for holes from amorphous HfO₂ into amorphous SiO₂, as a mean over its interfaces, is 0.37 eV (36%) under the median of 2 laboratories' measurements. A 4×4 k-mesh moved r²SCAN's formation energies of seven defects by up to 0.03 eV (about 1%) in a stack on Si that is 12 Å wide, and a Si vacancy's by 0.18 eV (about 5%) in one of 11 Å. The search for forms had one round unless the method says two, and it can miss a lower one, above all in a glass. After one round, a harder search put some charge over 0.1 eV lower in r²SCAN in 18 of 70 random defects, by 0.55 eV on average (19% of those formation energies) and up to 1.3. After two, a third round did so in 8 of 50 others, by 0.47 eV on average (23% of those formation energies) and up to 1.0. A state with fewer than two unpaired electrons had our DFT code's light search for lower electronic states, and its standard one lowered none of 180 such states. In 139 defects, VASP's r²SCAN levels on the same structures differed by 0.02 eV on average (0.8% of the first layer's HSE06 gap).", "notes": ["In HSE06's charge +1 the stack's own anions have bonded to each other (O75–O115), which takes two holes. A level that makes such a bond may be the stack's own, and the search reaches it beside only some defects.", "A level within about 1 eV of an edge of amorphous HfO₂ may be that of a carrier which the glass traps by itself, beside the defect."], "conventions": "Edges, levels and orbitals count from each functional's own valence edge of amorphous HfO₂, where that layer comes nearest to the defect. A formation energy has the Fermi level there, and exchanges atoms with hcp Sc and hcp Hf. A solid element has its r²SCAN structure, a dense k-mesh, and no spin unless it's Cr, Mn, Fe, Co or Ni. A hybrid's energy for a metal is a doubtful zero, as the program often warned there of an unstable state, and its search lowered Co and Ni by 0.1 to 0.3 eV an atom. Atoms keep their numbers in the clean stack. The near atoms' places count from the defect's centre, with z across the layers. Each is at its periodic image nearest that, so a bond may cross the cell's edge. An IAO charge is an atom's charge in our DFT code's intrinsic atomic orbitals. A distortion includes any shift of whole layers against each other, which so small a cell can exaggerate.", "the_site_in_the_clean_stack_in_HSE06": {"atoms": [{"atom": "Hf21", "bonds_angstrom": ["O 2.034", "O 2.037", "O 2.109", "O 2.109", "O 2.209", "O 2.269", "O 2.329"], "iao_charge": 1.64}]}, "band_edges_eV": {"HSE06": {"amorphous HfO₂": {"valence": 0.0, "conduction": 5.55}, "amorphous SiO₂": {"valence": -0.46, "conduction": 7.01}}, "HISS": {"amorphous HfO₂": {"valence": 0.0, "conduction": 6.36}, "amorphous SiO₂": {"valence": -0.58, "conduction": 7.96}}, "TASK": {"amorphous HfO₂": {"valence": 0.0, "conduction": 5.32}, "amorphous SiO₂": {"valence": -0.48, "conduction": 8.02}}, "r²SCAN": {"amorphous HfO₂": {"valence": 0.0, "conduction": 4.44}, "amorphous SiO₂": {"valence": -0.39, "conduction": 5.98}}}, "lowest held charges as the Fermi level rises through the gap of amorphous HfO₂": {"HSE06": ["+1", "−1"], "HISS": ["+1", "−1"], "TASK": ["−1"], "r²SCAN": ["−1"]}, "charge_transition_levels": [{"charges": "+1/0", "eV": {"HSE06": 0.86, "HISS": 1.4, "TASK": -0.16}, "against amorphous HfO₂": {"in the gap": ["HSE06", "HISS"], "under the valence edge": ["TASK"]}, "in_HSE06": {"both_charges_can_be_the_lowest": false, "mass_weighted_distortion_angstrom_root_u": 5.9, "note": "The two charges differ in their bonds, so the distortion and any relaxation energy include that rebonding, which may have a barrier.", "from the edges of amorphous HfO₂, eV": {"over_valence": 0.86, "under_conduction": 4.7}, "from the edges of amorphous SiO₂, eV": {"over_valence": 1.32, "under_conduction": 6.15}, "at the fixed atoms of charge +1": {"vertical_level_eV": 5.43, "relaxation_energy_eV": 4.57}, "eV in a cell of twice the area": 0.88}}, {"charges": "+1/−1", "eV": {"HSE06": 0.72, "HISS": 1.16, "TASK": -0.17}, "against amorphous HfO₂": {"in the gap": ["HSE06", "HISS"], "under the valence edge": ["TASK"]}, "in_HSE06": {"both_charges_can_be_the_lowest": true, "mass_weighted_distortion_angstrom_root_u": 10.3, "that without the shift of the whole amorphous HfO₂ against the rest": 9.3, "note": "The two charges differ in their bonds, so the distortion and any relaxation energy include that rebonding, which may have a barrier.", "from the edges of amorphous HfO₂, eV": {"over_valence": 0.72, "under_conduction": 4.84}, "from the edges of amorphous SiO₂, eV": {"over_valence": 1.18, "under_conduction": 6.29}, "eV in a cell of twice the area": 0.73}}, {"charges": "0/−1", "eV": {"HSE06": 0.57, "HISS": 0.92, "TASK": -0.19}, "against amorphous HfO₂": {"in the gap": ["HSE06", "HISS"], "under the valence edge": ["TASK"]}, "in_HSE06": {"both_charges_can_be_the_lowest": false, "note": "The two charges differ in their bonds, so the distortion and any relaxation energy include that rebonding, which may have a barrier.", "from the edges of amorphous HfO₂, eV": {"over_valence": 0.57, "under_conduction": 4.98}, "from the edges of amorphous SiO₂, eV": {"over_valence": 1.04, "under_conduction": 6.43}, "at the fixed atoms of charge 0": {"vertical_level_eV": 2.33, "relaxation_energy_eV": 1.76}, "eV in a cell of twice the area": 0.59}}], "U = E(q+1) + E(q−1) − 2E(q), in eV, by q": {"0": {"HSE06": -0.28, "HISS": -0.48, "TASK": -0.03}}, "charge_states": [{"charge": "+1", "formation_energy_eV": {"HSE06": 1.63, "HISS": 1.3}, "in_HSE06": {"net_spin_moment_mu_B": 0, "atoms": [{"atom": "Sc226", "bonds_angstrom": {"O170": 1.986, "O187": 2.003, "O85": 2.066, "O115": 2.263, "O208": 2.275, "O62": 2.378}, "iao_charge": 1.47}], "new_bonds_angstrom": {"Hf22–O102": 2.21, "O62–Sc226": 2.38, "O75–O115": 1.46, "O85–Sc226": 2.07, "O115–Sc226": 2.26, "O170–Sc226": 1.99, "O187–Sc226": 2.0, "O208–Sc226": 2.27}, "largest_move_of_a_host_atom_angstrom": {"within 5 Å": 0.99, "beyond": 0.26}, "localised_orbitals": [{"eV": 4.85, "spin": "both", "filling": 0.0, "share_on_the_near_atoms": 0.88, "largest_shares": {"O75": 0.28, "O115": 0.27, "Sc226": 0.14, "Hf31": 0.07}}, {"eV": 5.62, "spin": "both", "filling": 0.0, "share_on_the_near_atoms": 0.56, "largest_shares": {"Sc226": 0.41}}, {"eV": 5.9, "spin": "both", "filling": 0.0, "share_on_the_near_atoms": 0.36, "largest_shares": {"Sc226": 0.21, "Hf31": 0.07}}], "included_correction_for_periodic_images_eV": 0.09, "near_atoms_angstrom": {"Sc226": [0.05, 0.07, -0.13], "O187": [0.32, 0.73, 1.74], "O170": [1.86, -0.75, -0.08], "O85": [-0.18, 2.11, -0.28], "O115": [-2.04, 0.52, 0.59], "O208": [-0.31, -2.16, -0.44], "O62": [-1.57, -0.58, -1.75], "O102": [-0.37, -1.97, 2.1], "Si150": [-1.83, -2.1, -0.97], "Hf31": [-1.17, 2.19, 1.95], "Si138": [2.72, -1.23, -1.39], "Si132": [-2.68, 0.61, -1.9], "Si146": [-1.32, 3.06, -0.94], "O216": [-2.92, -1.88, 0.14], "Hf16": [0.85, -3.26, 0.9], "Hf15": [0.19, -0.6, 3.46], "O118": [-2.09, 2.11, -2.05]}}, "change of HSE06's formation energy in a cell of twice the area, eV": 0.0}, {"charge": "0", "formation_energy_eV": {"HSE06": 2.49, "HISS": 2.71}, "in_HSE06": {"net_spin_moment_mu_B": 1, "atoms": [{"atom": "Sc226", "bonds_angstrom": {"O170": 2.019, "O187": 2.063, "O85": 2.086, "O115": 2.086, "O208": 2.288, "O62": 2.389}, "iao_charge": 1.47}, {"atom": "O75", "bonds_angstrom": {"Si132": 1.639, "Hf28": 2.127}, "bond_angles_degrees": [138.1], "iao_charge": -0.67, "iao_charge_in_the_clean_stack": -0.89}, {"atom": "O115", "bonds_angstrom": {"Hf28": 2.073, "Sc226": 2.086, "Hf31": 2.157}, "bond_angles_degrees": [95.3, 123.0, 140.4], "iao_charge": -0.6, "iao_charge_in_the_clean_stack": -0.74}], "new_bonds_angstrom": {"Hf22–O102": 2.3, "O62–Sc226": 2.39, "O85–Sc226": 2.09, "O115–Sc226": 2.09, "O170–Sc226": 2.02, "O187–Sc226": 2.06, "O208–Sc226": 2.29}, "largest_move_of_a_host_atom_angstrom": {"within 5 Å": 0.5, "beyond": 0.21}, "hirshfeld_spins": {"O75": 0.46, "O115": 0.44}, "hyperfine_couplings_MHz": [{"atom": "O115", "isotope": "O-17", "isotropic": -56.3, "principal_values": [-209.7, 20.4, 20.6]}, {"atom": "O75", "isotope": "O-17", "isotropic": -39.1, "principal_values": [-201.7, 41.6, 42.8]}, {"atom": "Si132", "isotope": "Si-29", "isotropic": 19.8, "principal_values": [18.2, 20.4, 20.9]}, {"atom": "O187", "isotope": "O-17", "isotropic": -4.4, "principal_values": [-15.4, 1.1, 1.2]}], "localised_orbitals": [{"eV": 1.75, "spin": "down", "filling": 0.0, "share_on_the_near_atoms": 0.5, "largest_shares": {"O75": 0.43, "O115": 0.39}}, {"eV": 6.03, "spin": "up", "filling": 0.0, "share_on_the_near_atoms": 0.46, "largest_shares": {"Sc226": 0.34, "Hf6": 0.06}}, {"eV": 6.03, "spin": "down", "filling": 0.0, "share_on_the_near_atoms": 0.45, "largest_shares": {"Sc226": 0.33, "Hf6": 0.07}}], "included_correction_for_periodic_images_eV": 0.0, "near_atoms_angstrom": {"Sc226": [0.0, 0.0, 0.0], "O170": [1.86, -0.79, -0.05], "O187": [0.53, 0.85, 1.8], "O85": [-0.23, 2.06, -0.24], "O115": [-1.8, 0.39, 0.97], "O208": [-0.28, -2.22, -0.48], "O62": [-1.64, -0.6, -1.63], "O102": [-0.24, -1.88, 2.06], "Si150": [-1.83, -2.14, -0.91], "Hf31": [-1.12, 2.19, 1.95], "Si138": [2.71, -1.24, -1.37], "Si132": [-2.82, 0.54, -1.84], "Si146": [-1.37, 2.99, -0.91], "O216": [-2.81, -2.02, 0.32], "Hf16": [0.89, -3.26, 0.88], "Hf15": [0.28, -0.54, 3.45], "O118": [-2.2, 2.04, -1.95], "O75": [-3.67, 0.5, -0.43], "Hf28": [-3.6, -0.52, 1.43]}}, "change of HSE06's formation energy in a cell of twice the area, eV": 0.02}, {"charge": "−1", "formation_energy_eV": {"HSE06": 3.06, "HISS": 3.63, "r²SCAN": 2.36}, "in_HSE06": {"net_spin_moment_mu_B": 0, "atoms": [{"atom": "Sc226", "bonds_angstrom": {"O115": 2.016, "O170": 2.049, "O85": 2.1, "O187": 2.102, "O208": 2.324, "O62": 2.392, "O102": 2.61}, "iao_charge": 1.45}], "new_bonds_angstrom": {"Hf22–O102": 2.37, "O62–Sc226": 2.39, "O85–Sc226": 2.1, "O102–Sc226": 2.61, "O115–Sc226": 2.02, "O170–Sc226": 2.05, "O187–Sc226": 2.1, "O208–Sc226": 2.32}, "largest_move_of_a_host_atom_angstrom": {"within 5 Å": 0.35, "beyond": 0.09}, "included_correction_for_periodic_images_eV": 0.04, "near_atoms_angstrom": {"Sc226": [-0.06, -0.07, 0.11], "O170": [1.85, -0.79, -0.04], "O85": [-0.29, 1.99, -0.22], "O115": [-1.73, 0.33, 1.18], "O187": [0.6, 0.92, 1.84], "O208": [-0.25, -2.3, -0.53], "O62": [-1.69, -0.64, -1.55], "O102": [-0.14, -1.85, 2.01], "Si150": [-1.82, -2.2, -0.89], "Hf31": [-1.14, 2.14, 1.97], "Si138": [2.69, -1.25, -1.35], "Si146": [-1.43, 2.92, -0.89], "Hf15": [0.31, -0.51, 3.42], "Si132": [-2.95, 0.43, -1.79], "O216": [-2.7, -2.15, 0.42], "Hf16": [0.9, -3.29, 0.86], "O118": [-2.34, 1.96, -1.84]}}, "change of HSE06's formation energy in a cell of twice the area, eV": 0.04, "higher_forms_without_the_electronic_search": {"HSE06": [{"eV_higher": 0.18, "net_spin_moment_mu_B": 0, "new_bonds_angstrom": {"Hf12–O214": 2.16, "Hf15–O115": 2.22, "Hf16–O213": 2.81, "Hf22–O216": 2.24, "O62–Sc226": 2.35, "O85–Sc226": 2.1, "O102–Sc226": 2.26, "O115–Sc226": 2.2, "O170–Sc226": 1.91, "O187–Sc226": 2.18, "O208–Sc226": 2.43}, "broken_bonds_angstrom": {"Hf5–O170": 3.57, "Hf5–O214": 3.82, "Hf9–O204": 2.93, "Hf11–O69": 2.84, "Hf12–O194": 3.34, "Hf15–O63": 3.0, "Hf32–O54": 3.41}}], "r²SCAN": [{"eV_higher": 0.16, "net_spin_moment_mu_B": 0, "new_bonds_angstrom": {"Hf12–O214": 2.16, "Hf15–O115": 2.22, "Hf16–O213": 2.79, "Hf22–O216": 2.25, "O62–Sc226": 2.35, "O85–Sc226": 2.11, "O102–Sc226": 2.27, "O115–Sc226": 2.22, "O170–Sc226": 1.92, "O187–Sc226": 2.18, "O208–Sc226": 2.41}, "broken_bonds_angstrom": {"Hf5–O170": 3.56, "Hf5–O214": 3.83, "Hf9–O204": 2.92, "Hf12–O194": 3.34, "Hf15–O63": 3.03, "Hf22–O102": 3.69, "Hf32–O54": 3.44}}, {"eV_higher": 0.6, "net_spin_moment_mu_B": 0, "new_bonds_angstrom": {"Hf16–O170": 2.6, "Hf22–O216": 2.3, "O62–Sc226": 2.01, "O75–Si150": 1.71, "O85–Sc226": 2.14, "O115–Sc226": 2.1, "O170–Sc226": 2.06, "O187–Sc226": 2.21, "O208–Sc226": 2.27}, "broken_bonds_angstrom": {"O62–Si150": 3.11}}]}}], "to_add_to_HSE06's_formation_energies_eV": {"with Hf from amorphous HfO₂ that is in equilibrium with the element O": -10.39}, "charges_tried_and_not_held": {"r²SCAN": {"0": "a hole lay in the stack's own filled states, wholly or in part", "−2": "an electron lay in the stack's own empty states, wholly or in part"}}, "agreement_of_the_functionals": {"formation_energies_of_one_sign": "3 of 3"}, "run_times": ["r²SCAN relaxation in our DFT code (225 atoms): 109 s on 16 vCPUs (AMD EPYC).", "search of the defect's forms with the learned potential PET-MAD, 2 runs (225 atoms): 142 to 339 s each on 16 vCPUs (AMD EPYC, Intel Xeon).", "r²SCAN single point with a search for lower states in our DFT code (225 atoms): 203 s on 16 vCPUs (AMD EPYC).", "r²SCAN rough single points on the proposed forms in our DFT code, 4 runs (225 atoms): 52 to 261 s each on 16 vCPUs (AMD EPYC, AMD EPYC 9755, Intel Xeon).", "r²SCAN relaxation in our DFT code, 11 runs (225 atoms): 13 to 28 s each on one H100.", "relaxations with a learned potential, and not DFT, 2 runs (225 atoms): 11 to 13 s each on one shared H100.", "r²SCAN single point with a search for lower states in our DFT code (225 atoms): 16 s on one H100.", "HSE06 relaxation in our DFT code (225 atoms): 633 s on 16 vCPUs (AMD EPYC).", "HSE06 single point with a search for lower states in our DFT code (225 atoms): 48 s on one H200.", "HSE06 relaxation in our DFT code, 9 runs (225 to 450 atoms): 22 to 161 s each on one H100.", "HSE06 single point with a search for lower states in our DFT code, 5 runs (225 atoms): 47 to 49 s each on one H100.", "HISS single point with a search for lower states in our DFT code, 3 runs (225 atoms): 64 to 67 s each on one H100.", "HISS single point with a search for lower states in our DFT code (225 atoms): 75 s on one H200.", "TASK single point with a search for lower states in our DFT code, 3 runs (225 atoms): 15 to 16 s each on one H100.", "TASK single point with a search for lower states in our DFT code (225 atoms): 191 s on 16 vCPUs (AMD EPYC)."]}